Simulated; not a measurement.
{"formula": "C26H24CoN10O4S4", "space_group": "P-1", "property": "relaxed structure and formation energy", "method": {"name": "r²SCAN+rVV10", "program": "dft", "known_error": "On molecular and organic crystals with hydrogen in our tests, none with a Hubbard U, it put 14 formation energies 0.1 eV per atom below their measured enthalpies, and made volumes 5% too small, on average. Its competing phases and elements may have used any of our builds. Put on one zero, their energies agreed within 0.13 meV per atom in nine of ten, but about one magnetic run in fifty ended in another state."}, "notes": ["The hull is built from a list of measured and predicted phases of these elements, in the same method. Most of those were relaxed by a learned potential and then loosely by DFT, which in a few left the potential's cell as it was.", "In our tests the cohesive energies of 22 transition metals missed by 0.4 eV per atom on average, and a compound carries its elements' errors in proportion.", "The formation energy leaves out zero-point energy, which matters with so much hydrogen.", "The cohesive energy is relative to free atoms, and not to free molecules.", "An organic compound can lie far above the hull and still keep, since its bonds change only over high barriers.", "The groups are judged by their atoms' distances, and leave out bonds to metals.", "A label such as C1 counts that element's sites, in the structure's order.", "Our list of phases has no other structure of this formula, so none was compared.", "Without a U, the gap in r²SCAN+rVV10 of a compound with moments on an open d shell can be several times too narrow.", "r²SCAN+rVV10 can choose the wrong magnetic order, or give one to a crystal that really has none."], "caution": "Some of these results are doubtful; see the notes after them.", "structure": {"cell": {"a": 6.898, "b": 8.114, "c": 14.703, "alpha": 107.14, "beta": 92.63, "gamma": 112.62}, "sites": [["Co", "1a", 0, 0, 0], ["C", "2i", 0.0412, 0.9295, 0.1909], ["C", "2i", 0.0144, 0.116, 0.7276], ["C", "2i", 0.0828, 0.658, 0.6373], ["C", "2i", 0.2084, 0.704, 0.5699], ["C", "2i", 0.2322, 0.7295, 0.9794], ["C", "2i", 0.2216, 0.1507, 0.7101], ["C", "2i", 0.291, 0.0875, 0.8545], ["C", "2i", 0.2861, 0.1939, 0.6241], ["C", "2i", 0.3509, 0.6425, 0.7271], ["C", "2i", 0.3623, 0.1379, 0.7761], ["C", "2i", 0.4154, 0.7145, 0.5815], ["C", "2i", 0.4504, 0.2511, 0.4905], ["C", "2i", 0.4887, 0.6872, 0.6638], ["O", "2i", 0.1616, 0.5357, 0.1899], ["O", "2i", 0.2533, 0.2475, 0.0932], ["N", "2i", 0.093, 0.0547, 0.8715], ["N", "2i", 0.1497, 0.6247, 0.7138], ["N", "2i", 0.1631, 0.2101, 0.5593], ["N", "2i", 0.1945, 0.8633, 0.9925], ["N", "2i", 0.2558, 0.2429, 0.4843], ["H", "2i", 0.0792, 0.3533, 0.372], ["H", "2i", 0.0996, 0.8746, 0.3213], ["H", "2i", 0.0406, 0.4763, 0.221], ["H", "2i", 0.0956, 0.5562, 0.1372], ["H", "2i", 0.1415, 0.7281, 0.5094], ["H", "2i", 0.199, 0.9555, 0.1736], ["H", "2i", 0.2176, 0.355, 0.1269], ["H", "2i", 0.3817, 0.3026, 0.0675], ["H", "2i", 0.3937, 0.0705, 0.9056], ["H", "2i", 0.4022, 0.6177, 0.7908], ["H", "2i", 0.3506, 0.3018, 0.3223], ["H", "2i", 0.5269, 0.1697, 0.7681], ["S", "2i", 0.2827, 0.544, 0.9623], ["S", "2i", 0.4656, 0.7781, 0.4052]], "relaxed_in": "r²SCAN+rVV10", "before_relaxation": {"source": "a measured one from the Crystallography Open Database", "space_group": "P-1", "cell": {"a": 7.057, "b": 8.302, "c": 14.85, "alpha": 104.59, "beta": 93.15, "gamma": 112.15}, "sites": [["Co", "1a", 0, 0, 0], ["C", "2i", 0.0268, 0.92, 0.1916], ["C", "2i", 0.0292, 0.1217, 0.7272], ["C", "2i", 0.0848, 0.6633, 0.6345], ["C", "2i", 0.2075, 0.7064, 0.568], ["C", "2i", 0.2278, 0.7311, 0.9808], ["C", "2i", 0.2294, 0.1512, 0.7102], ["C", "2i", 0.2902, 0.0888, 0.8541], ["C", "2i", 0.2939, 0.1923, 0.623], ["C", "2i", 0.3399, 0.6393, 0.7229], ["C", "2i", 0.3613, 0.1356, 0.776], ["C", "2i", 0.4067, 0.713, 0.5793], ["C", "2i", 0.4566, 0.2504, 0.4915], ["C", "2i", 0.4762, 0.6819, 0.6597], ["O", "2i", 0.1715, 0.5224, 0.1884], ["O", "2i", 0.2512, 0.2309, 0.0899], ["N", "2i", 0.0995, 0.0615, 0.8721], ["N", "2i", 0.1469, 0.6274, 0.7106], ["N", "2i", 0.1742, 0.2078, 0.5588], ["N", "2i", 0.1827, 0.8541, 0.9939], ["N", "2i", 0.268, 0.2419, 0.4831], ["H", "2i", 0.0487, 0.3409, 0.3741], ["H", "2i", 0.0654, 0.87, 0.3157], ["H", "2i", 0.0668, 0.4695, 0.2148], ["H", "2i", 0.1282, 0.5612, 0.1454], ["H", "2i", 0.1572, 0.7308, 0.516], ["H", "2i", 0.1601, 0.9364, 0.1802], ["H", "2i", 0.2322, 0.3275, 0.1183], ["H", "2i", 0.3603, 0.2659, 0.064], ["H", "2i", 0.3805, 0.0756, 0.8968], ["H", "2i", 0.3869, 0.618, 0.7767], ["H", "2i", 0.3895, 0.3107, 0.3288], ["H", "2i", 0.4973, 0.1565, 0.7677], ["S", "2i", 0.2901, 0.556, 0.9637], ["S", "2i", 0.463, 0.7794, 0.404]]}}, "values": {"formation_energy_eV_per_atom": -0.113, "energy_above_hull_meV_per_atom": 237, "cohesive_energy_eV_per_atom": 4.94, "band_gap_eV": 0.84, "gap_is_direct": false, "least_direct_gap_eV": 0.87, "density_g_per_cm3": 1.69, "volume_Å3_per_atom": 10.35, "magnetic_order": "ferromagnetic", "kind_of_order_is_decided_in_this_method": false, "net_moment_μB_per_formula_unit": 3.0, "covalent_groups_of_non_metals_per_formula_unit": {"C12H8N4S": 2, "CNS": 2, "H2O": 4}, "dimensions_of_bonding": 0, "is_polar": false, "nearest_neighbours_Å": {"O–H": 0.97, "C–H": 1.08, "C–N": 1.18, "C–C": 1.38, "C–S": 1.63, "Co–N": 2.03}, "neighbours": {"Co": "4 N (2 at 2.03 and 2 at 2.14 Å) and 2 O at 2.10 Å [CoN₄O₂ octahedron, angles 86 to 94°]", "C1, C3, C7 and C9": "1 H at 1.08 Å, 1 N at 1.33 to 1.34 Å and 1 C at 1.38 to 1.39 Å (N–C–C 123°)", "C2, C4, C10 and C13": "1 H at 1.08 to 1.09 Å and 2 C at 1.38 to 1.40 Å (C–C–C 119°)", "C5": "1 N at 1.18 Å and 1 S at 1.63 Å (N–C–S 179°)", "C6 and C11": "3 C at 1.40 to 1.46 Å", "C8 and C12": "1 N at 1.32 Å, 1 C at 1.45 to 1.46 Å (N–C–C 124°) and 1 S at 1.73 Å", "O1": "2 H at 0.97 and 1.00 Å (104° apart)", "O2": "2 H at 0.98 and 0.99 Å (106° apart) and 1 Co at 2.10 Å", "N1": "2 C at 1.34 Å (118° apart) and 1 Co at 2.14 Å", "N2": "2 C at 1.33 and 1.34 Å (118° apart)", "N3 and N5": "1 C at 1.32 Å and 1 N at 1.34 Å (C–N–N 113°)", "N4": "1 C at 1.18 Å and 1 Co at 2.03 Å (C–N–Co 155°)", "H1, H2, H5, H6, H9, H10, H11 and H12": "1 C at 1.08 to 1.09 Å", "H3": "1 O at 1.00 Å, facing 1 N at 1.75 Å (O–H···N 173°)", "H4": "1 O at 0.97 Å, facing 1 S at 2.63 Å (O–H···S 141°)", "H7": "1 O at 0.99 Å, facing 1 O at 1.68 Å (O–H···O 177°)", "H8": "1 O at 0.98 Å, facing 1 S at 2.30 Å (O–H···S 169°)", "S1": "1 C at 1.63 Å", "S2": "2 C at 1.73 Å (87° apart)"}, "lowest_mixture_of_other_formulas": [{"formula": "NH4CH2O2N", "space_group": "Ibam", "share_of_atoms": 0.319, "formation_energy_eV_per_atom": -0.731, "structure_is_from": "the Materials Project"}, {"formula": "C", "share_of_atoms": 0.319}, {"formula": "C3H6N6", "space_group": "P2_1/c", "share_of_atoms": 0.145, "formation_energy_eV_per_atom": -0.23}, {"formula": "(NH4)2S", "space_group": "Fm-3m", "share_of_atoms": 0.12, "formation_energy_eV_per_atom": -0.377, "structure_is_from": "OQMD"}, {"formula": "(NH4)2S5", "space_group": "P2_1/c", "share_of_atoms": 0.054, "formation_energy_eV_per_atom": -0.3, "structure_is_from": "the Materials Project"}, {"formula": "CoS2", "space_group": "Pa-3", "share_of_atoms": 0.043, "formation_energy_eV_per_atom": -0.504, "structure_is_from": "the Materials Project"}], "energy_above_that_mixture_meV_per_atom": 237}, "measured": ["Measured at an unlisted temperature: a = 7.057 Å, b = 8.302 Å, c = 14.850 Å, α = 104.59°, β = 93.15° and γ = 112.15° (Acta Crystallographica E, 2004; COD 2203326). The relaxed volume is 7.1% smaller. In the measured cell, the relaxed fractional coordinates put every atom but H within 0.15 Å of its measured place, and every H within 0.30 Å. A measured place of H is often rough, above all where it was found with X-rays, which hardly see H and put it too near the atom that it is bonded to."], "notes_on_the_results": {"notes": ["DFT reaches this structure both by itself and after a learned potential has taken the relaxation's first steps. No distortion of lower symmetry was looked for, except any that an order of spins or orbitals brings, so the crystal may be unstable against one.", "Another state ties with parallel spins, which are shown by convention.", "The lowest orders that were compared lie within 1 meV per magnetic atom of each other, so in this method the crystal would order only below about 10 K, if at all, unless other pairs of spins couple more strongly.", "Its volume ends 7% smaller than in the measured structure from which it began. The calculation leaves out thermal and zero-point expansion.", "The strongest bonds, judged by their lengths, form separate CoC₂₆O₂N₁₀H₂₀S₄ and H₂O groups, and the shortest contact between those is O–H at 1.68 Å. Between atoms other than H it is O–O at 2.67 Å.", "The formation energy is relative to ferromagnetic fcc Co (lower in r²SCAN+rVV10 than its usual form), graphite, O₂ molecules, N₂ molecules, H₂ molecules and orthorhombic S₈.", "The magnetic order is undecided, since the lowest states are too close to rank with confidence.", "With one of its ions in another spin state, the crystal lies lower than in the state to which the values belong.", "The band gap runs from the top of the valence bands at the zone-boundary point k = (0.5, −0.5, 0.5) in the minority spin to the bottom of the conduction bands at a point near k = (0.22, 0.29, −0.76) in the other. The least direct gap within one spin lies at a point near k = (0.29, 0.27, −0.78). Here k is in the reciprocal axes of the conventional cell."]}, "run_times": {"relaxation_and_ground_state": ["The learned potential PET-OMat, first guess at the structure, which DFT may not use (69 atoms): 50 s on 4 vCPUs (AMD EPYC).", "r²SCAN+rVV10 single point, 21 runs: from 19 s (69 atoms, 18 k-points, light settings) to 3.3 min (69 atoms, 96 k-points, spin-polarised) on 16 vCPUs (Intel Xeon), summing to 27 min.", "r²SCAN+rVV10 relaxation, 12 runs: from 48 s (69 atoms, 30 k-points, spin-polarised, 2 steps) to 6.5 min (138 atoms, 36 k-points, spin-polarised, 2 steps) on 16 vCPUs (Intel Xeon), summing to 35 min.", "r²SCAN+rVV10 single point with band energies, 3 runs (69 atoms, 72 k-points, spin-polarised): from 2.0 min (bands at 23 k-points) to 7.0 min (bands at 133 k-points) on 16 vCPUs (Intel Xeon), summing to 12 min.", "Together these used 20 vCPU-hours."]}}